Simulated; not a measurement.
{"formula": "Na2LiAg3Cl6", "space_group": "C2/m", "property": "electric field gradients and quadrupole couplings", "method": {"name": "r²SCAN", "program": "dft", "known_error": "In our tests on 74 crystals, 83 quadrupole couplings of various elements lay typically 10% from the measured ones, and within 25% four times in five, though small ones can be far off."}, "notes": ["The gradients are for atoms at rest. Vzz is the tensor's principal value of largest size. A coupling is the size of eQVzz/h, for the isotope's tabulated quadrupole moment Q (Stone, IAEA, INDC(NDS)-0833, 2021). A site's number counts its element's sites in the structure's order.", "The remaining notes are on the crystal's structure and ground state.", "r²SCAN puts Cu's and Ag's filled d levels too high, so such a compound's gap is typically 1 to 2 eV too narrow, and can close."], "structure": {"cell": {"a": 6.771, "b": 11.741, "c": 6.709, "beta": 109.63}, "sites": [["Na", "4g", 0, 0.3335, 0], ["Li", "2a", 0, 0, 0], ["Ag", "2d", 0, 0.5, 0.5], ["Ag", "4h", 0, 0.1686, 0.5], ["Cl", "4i", 0.237, 0, 0.7627], ["Cl", "8j", 0.2426, 0.1603, 0.2465]], "relaxed_in": "r²SCAN", "starting_structure": "a calculated one from the Alexandria database"}, "values": {"sites": {"Na": {"Vzz_1e21_V_per_m2": 0.134, "asymmetry": 0.23, "isotope": "23Na", "quadrupole_coupling_size_MHz": 0.338, "highest_NQR_line_MHz": 0.171}, "Li": {"Vzz_1e21_V_per_m2": -0.029, "asymmetry": 0.2, "isotope": "7Li", "quadrupole_coupling_size_MHz": 0.028, "highest_NQR_line_MHz": 0.014}, "Ag1": {"Vzz_1e21_V_per_m2": 3.74, "asymmetry": 0.32}, "Ag2": {"Vzz_1e21_V_per_m2": -1.59, "asymmetry": 0.32}, "Cl1": {"Vzz_1e21_V_per_m2": -0.69, "asymmetry": 0.29, "Vzz_axis": "at 83° to its shortest bond (to Li)", "isotope": "35Cl", "quadrupole_coupling_size_MHz": 1.37, "highest_NQR_line_MHz": 0.692}, "Cl2": {"Vzz_1e21_V_per_m2": -0.51, "asymmetry": 0.48, "Vzz_axis": "at 65° to its shortest bond (to Li)", "isotope": "35Cl", "quadrupole_coupling_size_MHz": 1.01, "highest_NQR_line_MHz": 0.524}}}, "ground_state": {"method": "r²SCAN", "program": "dft", "energy_above_hull_meV_per_atom": 17, "magnetic_order": "none"}, "notes_on_the_results": {"notes": ["By Löwdin's projections, Cl1's p orbital along the axis of Vzz holds 1.90 electrons, and the two across it 1.90 each on average; Cl2's p orbital along the axis of Vzz holds 1.90 electrons, and the two across it 1.89 each on average. These counts move charge from anions to cations, so they compare only between sites with like neighbours, and to about 0.03 electron. In our tests an imbalance of under 0.2 electron followed the gradient poorly."]}, "run_times": {"this_property": ["r²SCAN single point with electric field gradients (12 atoms, 180 k-points): 9 s on 4 vCPUs (AMD EPYC).", "r²SCAN single point (12 atoms, 180 k-points): 15 s on 4 vCPUs (AMD EPYC).", "Together these used 96 vCPU-seconds."]}}